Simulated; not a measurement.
{"formula": "ScIn5", "space_group": "Cmmm", "property": "optical response and colour of a metal", "method": {"name": "r²SCAN", "program": "dft", "known_error": "In our tests on 21 metals, its reflectance near 633 nm missed the measured one by 4 percentage points in the median, but by 19 to 28 in copper, TiN and AuAl₂, and in an earlier test by 38 in VN."}, "notes": ["The spectrum is that of independent particles, without local fields or spin–orbit coupling. The free electrons' damping isn't calculated, but taken as 0.1 eV. The transitions between bands are smeared by 0.1 eV, and their lifetimes, which would smooth peaks and dips, are left out.", "A reflectance is a flat surface's at normal incidence, and the colour is that of its mirror reflection in daylight. They and ε are means over polarisations. The film is free-standing and has that mean ε, and the sunlight is AM1.5G. The sphere is far smaller than the wavelength, and a value for a range is a mean over photon energy.", "The lowest plasmon is taken as the first energy at which ε₁ rises through zero with an ε₂ under 2, or under 5 if that zero is sharp. The strongest peak of energy loss can lie far higher. Over 8 eV ε₁ often grazes zero, so the plasmon can be many eV wide, and another zero could have counted. Its energy hasn't been tested against measurement."], "values": {"unscreened_plasma_energy_of_free_electrons_eV": 5.94, "least_unscreened_plasma_energy_over_polarisations_eV": 5.72, "polarisation_of_plasmon_and_onset": "none, as they are those of the mean ε", "lowest_plasmon_eV": 11.77, "interband_onset_eV": null, "reflectance_percent": {"450 nm": 75, "550 nm": 74, "633 nm": 76, "650 nm": 76}, "permittivity_at_633_nm": {"ε1": -23, "ε2": 28}, "interband_ε2": {"0.5 eV": 129, "0.75 eV": 102, "1 eV": 72, "1.25 eV": 52, "1.5 eV": 40, "2 eV": 27, "3 eV": 12, "5 eV": 3.0}, "plasmonic_quality_−ε1/ε2_at_633_nm": 0.81, "colour_CIELAB": {"L*": 89, "a*": 1, "b*": 0, "C*": 1}, "sunlight_absorbed_by_an_opaque_piece_percent": 23, "daylight_through_a_10_nm_film_percent": 14, "width_of_hyperbolic_range_eV": 0.0, "absorption_of_a_small_sphere_in_water_um2_per_um3": {"400 to 700 nm": 8.9, "700 to 1350 nm": 2.2}, "mean_interband_ε2_from_800_to_2500_nm": 75}, "structure": {"cell": {"a": 4.445, "b": 14.652, "c": 4.412}, "sites": [["Sc", "2a", 0, 0, 0], ["In", "2c", 0.5, 0, 0.5], ["In", "4i", 0, 0.345, 0], ["In", "4j", 0, 0.1667, 0.5]], "relaxed_in": "r²SCAN", "starting_structure": "a calculated one from the Alexandria database"}, "ground_state": {"method": "r²SCAN", "program": "dft", "energy_above_hull_meV_per_atom": 82, "magnetic_order": "none"}, "notes_on_the_results": {"notes": ["The free electrons' plasma energy is 5.94 eV (6.3 along a, 5.7 along b and 5.8 along c). With the transitions between bands, the lowest plasmon lies at 11.77 eV, where the mean ε₁ rises through zero and ε₂, with the free electrons' part, is 0.13.", "The mean ε₂ of the transitions between bands is already over 1 at 0.3 eV, the lowest energy that is looked at, so no onset is given. A clear window, in which it stays under 1 just above the plasmon, is looked for only where the plasmon lies under 5 eV.", "At 633 nm, depending on the polarisation, it reflects 73% along a, 80% along b and 75% along c, a contrast of 7 points.", "The absorption of a small sphere of it in water has no strong, clear peak between 0.5 and 5 eV, but rises to 66 μm² per μm³ by 5 eV. The sphere's plasmon needs ε₁ near −3.5 and a small ε₂."]}, "run_times": {"this_property": ["r²SCAN single point with independent-particle optics (6 atoms, 400 k-points, 100-point k-mesh for the optics, 86 bands, k·p interpolation between the k-points): 75 s on 4 vCPUs (Intel Xeon)."]}}